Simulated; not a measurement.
{"title": "an adsorbed WF₅ taking F from the terrace, and leaving as WF₆, on W(110) with 4 F on the cell's terrace", "sort": "a metal adatom's uptake of a ligand, and its desorption", "process": "chemical etching, by neutral molecules or atoms in a vacuum, with no ions, light or solvent", "equation": "*WF₅ + *F → WF₆(g)", "notation": "A star marks an atom or group that is bound to the metal, and (g) one molecule in the gas. The adatom is written with every ligand that touches it, whether or not that also touches the terrace.", "surface": "W(110), with one W adatom as *WF₅, and 4 further F on the terrace in each cell (3.5 per nm²). A learned potential relaxed 240 arrangements, and DFT 3 of the lowest that have just those ligands on the adatom, a further F near it and a whole terrace. The lowest that kept those ligands and the terrace in DFT is used, and another form may be lower.", "series": [{"series": "A metal's adatom takes a ligand from the terrace and desorbs (the element that it takes: F; the atoms of that element that it already has: 5; its other ligands, which are O atoms: 0; the atoms of that element on the cell's terrace: 4)", "what_changes": "the metal and its face", "here": "W on W(110)"}, {"series": "A metal's adatom takes a ligand from the terrace and desorbs (the metal and its face: W on W(110); the atoms of that element that it already has: 5; its other ligands, which are O atoms: 0; the atoms of that element on the cell's terrace: 4)", "what_changes": "the element that it takes", "here": "F"}, {"series": "A metal's adatom takes a ligand from the terrace and desorbs (the metal and its face: W on W(110); the element that it takes: F; its other ligands, which are O atoms: 0; the atoms of that element on the cell's terrace: 4)", "what_changes": "the atoms of that element that it already has", "here": 5}, {"series": "A metal's adatom takes a ligand from the terrace and desorbs (the metal and its face: W on W(110); the element that it takes: F; the atoms of that element that it already has: 5; its other ligands, which are O atoms: 0)", "what_changes": "the atoms of that element on the cell's terrace", "here": 4}], "method": {"slab": "The slab was cut from the bulk crystal, with 4 atomic layers. The lowest 2 are held at the bulk's places. For this record DFT relaxed all but the 32 held atoms of the slab's 74 (W₆₅F₉), in a periodic cell of 10.95 by 10.95 Å at 109° (1.13 nm²) that is 22.5 Å high.", "dft": "Plane-wave PAW DFT, with a cutoff of 570 eV (around which the plane waves fade out), a 3×3 mesh of k-points centred on Γ, Gaussian smearing of 0.2 eV and a dipole correction. Each gas is one molecule in a box, at the same cutoff. Structures were converged on r²SCAN+rVV10's own forces, to 0.03 eV/Å unless a doubt says otherwise, by our optimiser, in which a learned potential only chooses the next point. Each energy is then a single point with a search for lower electronic states, magnetic ones included. The values in rev-vdW-DF2 and RPBE are such single points on r²SCAN+rVV10's structures, and not those methods' own minima or saddles. RPBE has no dispersion term, so can put a state that dispersion binds, as it does a large adsorbed molecule, far too high.", "search": "Paths were searched with the potential PET-MAD (PET-MAD-S 1.6, learned from r²SCAN without spin), with D3(BJ) added. From 4 choices of reacting atoms it relaxed 284 poses with the bonds half made, tried to climb from 7 of them to saddles, and drove the bonds from 30 other starts, and found 14 paths, repeats included. The choices were of these sorts: with F pulled along the terrace; with F pulled off the terrace. 4 of the lowest paths were then tried in DFT. A path, or another reaction altogether, may exist. Beside those counts, a second search from 21 new starts, with another learned potential, offered DFT no further path.", "zero_point_terms": "They are harmonic, from the vibrations of 9 atoms at and around the reacting bonds, with all the others held.", "warnings": "The optimiser's points go through the program's interface for dynamics, which can warn of a trajectory's energy whenever the search jumps to an unrelated structure. A real change of electronic state at a given structure shows against its single point, and is then listed as a doubt."}, "known_errors": ["This sort of step hasn't been checked against measurements. In a related check of 14 measured bonds of H, O, Cl and I atoms to metals, r²SCAN+rVV10 overbound by a mean 12% (28% in the four with a halogen), where RPBE erred by 5%.", "In 25 such steps whose site and path were searched again, from other seeds and harder, the barrier moved by a mean 0.09 eV (16%). It fell by 0.1 to 0.2 eV in four, and rose by 0.1 to 0.5 eV in six. ", "Energies are electronic ones, extrapolated to no smearing, with no zero-point, thermal or entropy terms and no spin–orbit coupling. They hold for this slab and coverage, and the slab's size wasn't varied for this case.", "The adatom stands for one that a step edge, an ion or earlier etching has supplied, and the cost of making it isn't included. Real metals often etch through a thicker reacted layer, or as dimers and trimers, which weren't calculated."], "reacting_bonds": {"mechanism_searched": "The adatom binds one more F, which may also stay bound to the terrace. The path ends at the adsorbed WF₆, if that has a minimum, and the desorption is then given only as an energy.", "bonds_to_form": ["W65–F72"], "bonds_free_to_break_or_stay": ["W57–F72", "W60–F72"]}, "outcome": "No path for this step was found, so the barrier is unknown. The search ended thus: “The search hadn't ended after 482 DFT calculations.” The product is the lowest that a separate search with the potential found, relaxed by DFT.", "values": [{"quantity": "barrier", "definition": "No path was found.", "eV": null}, {"quantity": "reaction energy", "definition": "The energy of the products apart less that of the surface before the step. It's negative where the step releases energy. The surface after is the lowest of 3 relaxed forms.", "eV": {"r²SCAN+rVV10": 3.9, "rev-vdW-DF2": 3.1, "RPBE": 1.47}, "agreement": "The slab's 2 methods with dispersion agree on the sign, and span 0.80 eV, or 21% of r²SCAN+rVV10's value. RPBE, without dispersion, has the same sign as r²SCAN+rVV10.", "zero_point_term_to_add_eV": {"r²SCAN+rVV10": 0.02}}, {"quantity": "reaction energy to the lowest adsorbed product found", "definition": "The energy of the lowest adsorbed product found, less that of the surface before the step. It came from a later check, which compared the minima that DFT had already met with any new ones that a learned potential proposed and DFT relaxed. No path to it is given. In it the adatom is on 2 terrace atoms, and has F at 1.85 Å (clear of the terrace), F at 1.86 Å (clear of the terrace), F at 1.87 Å (clear of the terrace), F at 2.04 Å (on 1 terrace atom), F at 2.16 Å (on 2 terrace atoms) and F at 2.22 Å (on 2 terrace atoms).", "eV": {"r²SCAN+rVV10": 1.56, "rev-vdW-DF2": 1.46}}, {"quantity": "desorption energy from the lowest adsorbed product found", "definition": "The energy of the products apart less that of this adsorbed product. No barrier to it was searched for.", "eV": {"r²SCAN+rVV10": 2.34, "rev-vdW-DF2": 1.64, "RPBE": 0.07}, "agreement": "The slab's 2 methods with dispersion agree on the sign, and span 0.70 eV, or 30% of r²SCAN+rVV10's value. RPBE, without dispersion, has the same sign as r²SCAN+rVV10."}], "notes": ["In the surface after the step the other adsorbed F atoms are in the lowest arrangement that was relaxed for this record, so the energies to the gas include their rearranging."], "states": {"about": "All of these are r²SCAN+rVV10's, unless a key names another method. An atom's number is its place in the cell, and a bonded neighbour is any atom within about 1.3 times the sum of the covalent radii, which at a saddle can be a mere contact. Energies count from the surface before the step, with any arriving gas far away. Where a molecule has no bound empty level, its LUMO is a state of its box. A d band's centre is taken from 10 eV below the Fermi level to 5 eV above. The dipole is the whole cell's, and is positive where its positive end is on top.", "in_order": [{"state": "the surface before the step", "is": "a minimum", "energy_eV": 0.0, "lengths_Å": {"W65–F72": 4.22, "W57–F72": 2.12, "W60–F72": 2.11}, "bonded_neighbours_Å": {"W57": "F72 2.12, 10 W at 2.64 to 3.20", "W60": "F72 2.11, 10 W at 2.65 to 3.34", "W65": "F66 1.91, F67 1.98, F68 1.98, F69 2.00, F70 2.00, W52 2.64, W53 2.65, W49 2.92, W56 2.93", "F72": "W60 2.11, W57 2.12"}, "bader_charges_e": {"W57": 0.31, "W60": 0.24, "W65": 2.04, "F72": -0.7}, "work_function_eV": 5.86, "d_band_centres_from_the_fermi_level_eV": {"W57": -0.35, "W60": -0.36, "W65": -0.55}, "dipole_e_Å": -0.48}, {"state": "the surface after the step", "is": "a minimum", "bonded_neighbours_Å": {"W57": "10 W at 2.61 to 3.14", "W60": "10 W at 2.61 to 3.20"}, "bader_charges_e": {"W57": -0.02, "W60": -0.05}, "work_function_eV": 5.08, "dipole_e_Å": 0.0}, {"state": "the leaving gas", "is": "a molecule of WF₆", "lengths_Å": {"W65–F72": 1.84}, "bonded_neighbours_Å": {"W65": "F66 1.84, F70 1.84, F72 1.84, F69 1.84, F67 1.84, F68 1.84", "F72": "W65 1.84"}, "bader_charges_e": {"W65": 3.51, "F72": -0.58}, "homo_lumo_gap_eV": {"r²SCAN+rVV10": 5.94}}]}, "structures": {"about": "Positions in Å of the reacting groups and the atoms that hold them, with the vacuum along +z. The minima and saddles are r²SCAN+rVV10's. The slab is periodic in its plane, so two bonded atoms may be printed a cell apart.", "the surface before the step": "W49 3.77 5.17 12.72; W52 4.50 2.52 12.64; W53 6.47 5.23 12.66; W56 7.19 2.57 12.71; W57 9.13 5.12 12.64; W60 9.98 2.50 12.67; W65 5.47 3.85 14.70; F66 5.45 3.83 16.61; F67 6.68 5.41 14.86; F68 4.35 2.22 14.82; F69 3.85 5.01 14.89; F70 7.09 2.69 14.87; F72 9.67 3.86 14.25", "the surface after the step": "W49 -7.26 5.21 12.60; W52 -6.36 2.66 12.60; W53 -4.55 5.16 12.63; W56 -3.66 2.58 12.63; W57 -1.85 5.09 12.60; W60 -0.95 2.53 12.60"}, "run_times": ["search for an adatom's site with the learned potential PET-MAD and D3(BJ), 2 runs (74 atoms): 629 to 734 s each on 16 vCPUs (AMD EPYC, Intel Xeon).", "r²SCAN+rVV10 relaxation, with the learned potential PET-MAD choosing the steps, 11 runs (67 to 74 atoms): 162 to 512 s each on 16 vCPUs (AMD EPYC, AMD EPYC 9755, Intel Xeon).", "r²SCAN+rVV10 single point, with a search for lower electronic states, 11 runs (67 to 74 atoms): 537 to 1,903 s each on 16 vCPUs (AMD EPYC, AMD EPYC 9755, Intel Xeon, Intel Xeon 6975P-C).", "r²SCAN+rVV10 relaxations of a molecule in the DFT code, from several shapes and spins (7 atoms): 57 s on 8 vCPUs (AMD EPYC).", "starts for a second search with the learned potential PET-MAD and D3(BJ), 3 runs (74 atoms): 219 to 267 s each on 8 vCPUs (AMD EPYC, Intel Xeon).", "searches for saddles and their ends with a learned potential, and not DFT, 3 runs (74 atoms): 80 to 170 s each on one shared H100.", "single points on a second search's paths with the learned potential PET-MAD and D3(BJ), 3 runs (74 atoms): 59 to 132 s each on 4 vCPUs (AMD EPYC, Intel Xeon).", "search for the step's paths with the learned potential PET-MAD and D3(BJ), 3 runs (74 atoms): 1,851 to 4,003 s each on 16 vCPUs (AMD EPYC, Intel Xeon).", "r²SCAN+rVV10 search for saddles and their ends in the DFT code, with the learned potential PET-MAD choosing the steps, 2 runs (74 atoms): 30,168 to 54,123 s each on 16 vCPUs (AMD EPYC, Intel Xeon).", "search for the lowest product with the learned potential PET-MAD and D3(BJ) (74 atoms): 183 s on 16 vCPUs (AMD EPYC).", "relaxations with the learned potential PET-MAD and D3(BJ) (67 atoms): 308 s on 8 vCPUs (AMD EPYC).", "r²SCAN+rVV10 relaxation of a molecule in the DFT code, with the learned potential PET-MAD choosing the steps, 2 runs (7 atoms): 38 to 105 s each on 8 vCPUs (AMD EPYC, Intel Xeon).", "r²SCAN+rVV10 single point of a molecule in the DFT code, with a search for lower electronic states, 2 runs (7 atoms): 45 to 108 s each on 8 vCPUs (Intel Xeon).", "rev-vdW-DF2 single point of a molecule in the DFT code, with a search for lower electronic states (7 atoms): 50 s on 8 vCPUs (Intel Xeon).", "RPBE single point of a molecule in the DFT code, with a search for lower electronic states (7 atoms): 23 s on 8 vCPUs (Intel Xeon).", "rev-vdW-DF2 single point, with a search for lower electronic states, 3 runs (67 to 74 atoms): 268 to 600 s each on 16 vCPUs (AMD EPYC, AMD EPYC 9755, Intel Xeon).", "RPBE single point, with a search for lower electronic states, 3 runs (67 to 74 atoms): 393 to 694 s each on 16 vCPUs (AMD EPYC 9755, Intel Xeon).", "r²SCAN+rVV10 force constants by finite differences in the DFT code, 2 runs (67 to 74 atoms): 301 to 1,561 s each on 16 vCPUs (AMD EPYC).", "r²SCAN+rVV10 force constants by finite differences in the DFT code (7 atoms): 401 s on 8 vCPUs (Intel Xeon)."]}